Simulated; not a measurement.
{"formula": "MoFeSb", "space_group": "F-43m", "property": "relaxed structure and formation energy", "method": {"name": "r²SCAN", "program": "dft", "known_error": "On magnetic metals in our tests, it missed measured formation enthalpies by 0.08 eV per atom and volumes by 2% on average. Its competing phases and elements may have used any of our builds. Put on one zero, their energies agreed within 0.13 meV per atom in nine of ten, but about one magnetic run in fifty ended in another state."}, "notes": ["A learned potential took the relaxation's first steps, and DFT finished it. No distortion of lower symmetry was looked for, except any that an order of spins or orbitals brings, so the crystal may be unstable against one.", "The values with spin–orbit coupling rest on a further run, with no atom moved and the spins started along c. All the others leave it out.", "The hull is built from a list of measured and predicted phases of these elements, in the same method. Most of those were relaxed by a learned potential and then loosely by DFT, which in a few left the potential's cell as it was.", "In our tests the cohesive energies of 22 transition metals missed by 0.4 eV per atom on average, and a compound carries its elements' errors in proportion.", "The states at the Fermi level are averaged over about 0.1 eV.", "Our list of phases has no other structure of this formula, so none was compared.", "r²SCAN puts the magnetic metals Cr, Fe and Co too low in energy beside many of their compounds, so one that has been made can seem unstable, most of all where that element is among its competing phases. In our tests, the formation energies of CoSb, Co₂P, Zr₂Co, HfCo₂, FeGe, FeSi and Cr₃Si lay about 0.1 to 0.2 eV per atom above measured ones, but those of Pt's alloys with Cr or Fe (CrPt₃, FePt, FePt₃ and Fe₃Pt) lay about as far below.", "r²SCAN can give a metal moments that are too large, or that the real one lacks, and can choose the wrong order."], "structure": {"cell": {"a": 5.856}, "sites": [["Mo", "4a", 0, 0, 0], ["Fe", "4c", 0.25, 0.25, 0.25], ["Sb", "4b", 0.5, 0.5, 0.5]], "relaxed_in": "r²SCAN", "before_relaxation": {"source": "a calculated one from the Open Quantum Materials Database", "space_group": "F-43m", "cell": {"a": 5.88}, "sites": [["Mo", "4a", 0, 0, 0], ["Fe", "4c", 0.25, 0.25, 0.25], ["Sb", "4b", 0.5, 0.5, 0.5]]}}, "values": {"formation_energy_eV_per_atom": 0.229, "energy_above_hull_meV_per_atom": 229, "cohesive_energy_eV_per_atom": 4.05, "band_gap_eV": 0.0, "states_at_fermi_level_per_eV_per_atom": 0.77, "unenhanced_sommerfeld_coefficient_mJ_per_K2_per_mol_of_atoms": 1.81, "density_g_per_cm3": 9.05, "volume_Å3_per_atom": 16.74, "magnetic_order": "ferromagnetic", "kind_of_order_is_decided_in_this_method": true, "net_moment_μB_per_formula_unit": 0.94, "formation_energy_with_spin_orbit_eV_per_atom": 0.232, "band_gap_with_spin_orbit_eV": 0.0, "states_at_fermi_level_with_spin_orbit_per_eV_per_atom": 0.75, "dimensions_of_bonding": 3, "is_polar": false, "nearest_neighbours_Å": {"Fe–Sb": 2.54, "Mo–Fe": 2.54}, "neighbours": {"Mo": "4 Fe at 2.54 Å and 6 Sb at 2.93 Å", "Fe": "4 Sb at 2.54 Å and 4 Mo at 2.54 Å", "Sb": "4 Fe at 2.54 Å and 6 Mo at 2.93 Å"}, "lowest_mixture_of_other_formulas": [{"formula": "Fe", "share_of_atoms": 0.333}, {"formula": "Mo", "share_of_atoms": 0.333}, {"formula": "Sb", "share_of_atoms": 0.333}], "energy_above_that_mixture_meV_per_atom": 229}, "notes_on_the_results": {"notes": ["The formation energy is relative to bcc Mo, ferromagnetic bcc Fe and rhombohedral Sb."]}, "run_times": {"relaxation_and_ground_state": ["The learned potential PET-OMat, first guess at the structure, which DFT may not use (3 atoms): 9 s on 4 vCPUs (AMD EPYC).", "r²SCAN single point, 12 runs: from 5 s (3 atoms, 6×6×6 k-mesh, spin-polarised) to 39 s (12 atoms, 216 k-points, spin-polarised, light settings) on 4 vCPUs (AMD EPYC), summing to 2.9 min.", "r²SCAN single point (6 atoms, 2,048 k-points, spin-polarised): 38 s on 16 vCPUs (Intel Xeon).", "r²SCAN relaxation (3 atoms, 9×9×9 k-mesh, spin-polarised, 4 steps): 8 s on 4 vCPUs (AMD EPYC).", "r²SCAN relaxation, 3 runs (spin-polarised): from 9 s (3 atoms, 16×16×16 k-mesh, 4 steps) to 28 s (6 atoms, 2,048 k-points, 4 steps) on 16 vCPUs (AMD EPYC), summing to 54 s.", "r²SCAN single point, 2 runs (spin-polarised, light settings): 26 s (3 atoms, 8×8×8 k-mesh) and 59 s (6 atoms, 432 k-points) on 4 vCPUs (AMD EPYC).", "r²SCAN single point with band energies (3 atoms, 16×16×16 k-mesh, bands at 145 k-points, spin-polarised): 14 s on 4 vCPUs (AMD EPYC).", "r²SCAN single point with density of states (3 atoms, 14×14×14 k-mesh, spin-polarised): 12 s on 4 vCPUs (AMD EPYC).", "r²SCAN+SOC single point with density of states (3 atoms, 14×14×14 k-mesh): 23 s on 16 vCPUs (AMD EPYC).", "Together these used 51 vCPU-minutes."]}}